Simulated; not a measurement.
{"formula": "C6H5K2NaO7", "space_group": "P-1", "property": "band gap under pressure", "method": {"name": "r²SCAN+rVV10, from cells of slightly less and more volume with the shape and atoms relaxed, at 0 K", "program": "dft", "known_error": "In our tests of r²SCAN on nine mostly stiff crystals without moments, the gap's dE/d ln V was on average 1.0 eV from the measured one and its dE/dP 7 meV per GPa, though a soft crystal's error per GPa can be many times that."}, "notes": ["The remaining notes are on the crystal's structure and ground state.", "The gap in r²SCAN+rVV10 is typically 20 to 30% too narrow, by our tests."], "caution": "Some of these results are doubtful; see the notes after them.", "values": {"gap_slope_with_pressure_meV_per_GPa": -20.9, "gap_slope_with_log_volume_eV": 0.59, "least_direct_gap_slope_with_log_volume_eV": 0.63, "hydrostatic_bulk_modulus_GPa": 28.3}, "structure": {"cell": {"a": 5.444, "b": 7.608, "c": 11.073, "alpha": 82.37, "beta": 88.73, "gamma": 83.83}, "sites": [["K", "2i", 0.2363, 0.4572, 0.1369], ["K", "2i", 0.2511, 0.635, 0.4129], ["Na", "2i", 0.2481, 0.1289, 0.4038], ["H", "2i", 0.0084, 0.8225, 0.8172], ["H", "2i", 0.0419, 0.1187, 0.8671], ["H", "2i", 0.2643, 0.0016, 0.9697], ["H", "2i", 0.2761, 0.7025, 0.8853], ["H", "2i", 0.3482, -0.0253, 0.192], ["C", "2i", 0.2041, 0.7845, 0.8023], ["C", "2i", 0.2392, 0.0775, 0.8785], ["C", "2i", 0.2374, 0.6733, 0.6962], ["C", "2i", 0.2709, 0.0563, 0.656], ["C", "2i", 0.3333, 0.9546, 0.7839], ["C", "2i", 0.3759, 0.2429, 0.8767], ["O", "2i", 0.0493, 0.0673, 0.6227], ["O", "2i", 0.0462, 0.6206, 0.6553], ["O", "2i", 0.2623, 0.3783, 0.9138], ["O", "2i", 0.3999, 0.7667, 0.1588], ["O", "2i", 0.4071, 0.0912, 0.2023], ["O", "2i", 0.4415, 0.1222, 0.5933], ["O", "2i", 0.452, 0.6426, 0.654]], "relaxed_in": "r²SCAN+rVV10", "starting_structure": "a measured one from the Crystallography Open Database"}, "ground_state": {"method": "r²SCAN+rVV10", "program": "dft", "energy_above_hull_meV_per_atom": 104, "band_gap_eV": 4.95, "magnetic_order": "none"}, "notes_on_the_results": {"notes": ["With 2% less and more volume (steps of 0.02 in ln V), and the shape and atoms relaxed, the pressure changes by +0.61 and −0.52 GPa, which is a bulk modulus of 28.3 GPa. Each 1% of volume changes a by 0.26%, b by 0.15% and c by 0.52%, and the angles too.", "The r²SCAN+rVV10 gap changes by −13 meV when squeezed and by +11 meV when stretched, so dE/d ln V is 0.59 eV and dE/dP is −20.9 meV per GPa.", "The least direct gap changes by −15 meV when squeezed and by +10 meV when stretched, so its dE/d ln V is 0.63 eV and its dE/dP is −22.3 meV per GPa.", "A slope of under 1 eV in the volume is within the method's error, so even its sign is unsure."]}, "run_times": {"this_property": ["r²SCAN+rVV10 relaxation in a fixed cell, 11 runs (42 atoms, 100 k-points): from 38 s (5 steps) to 1.8 min (9 steps) on 16 vCPUs (AMD EPYC), summing to 13 min.", "r²SCAN+rVV10 single point with band energies, 3 runs (42 atoms, 24 k-points): from 14 s (bands at 41 k-points) to 15 s (bands at 35 k-points) on 16 vCPUs (AMD EPYC), summing to 44 s.", "Together these used 3.6 vCPU-hours."]}}